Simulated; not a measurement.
{"material": "amorphous Si₀.₈La₀.₂O₁.₉ on GaN", "family": "amorphous insulators on GaN and silicon carbide", "design": {"channel": "GaN", "host": "Si", "guest": "La", "share": 0.2, "nitrogen": 0}, "what": "one periodic stack of amorphous Si₀.₈La₀.₂O₁.₉ and GaN(0001), with two interfaces", "formula": "Ga120La8H18N120O85Si32", "method": "Quenched from the melt with the learned potential PET-MAD, and partly relaxed in r²SCAN with the channel's inner planes held. The barriers use this stack's line-up, HSE06 edges for the channel, and dielectric-dependent PBE0 edges for the vibrating glass. The channel is two mirrored halves, whose backs are capped with hydrogen and face each other across a gap.", "check_against_measurements": {"summary": "Barriers for holes were compared with 18 photoemission values from three groups, mostly of simple oxides on GaN. A change of insulator within one group's values was 0.63 eV off, against 1.03 eV for predicting no change, but among the metal oxides alone it was hardly better than predicting no change. Barriers for electrons failed the same check (1.6 eV off, no better than no change), and oxynitrides, the interface's own dipole and the other properties are unchecked.", "properties": {"barrier for holes": {"bar": "missed, with an error in a change of 0.63 eV, where 0.5 was allowed and predicting no change gives 1.03", "least_change_taken_as_resolved": "0.65 eV"}}, "failed": {"barrier for electrons": "an error in a change of 1.63 eV, against a bar of 0.50 and 1.60 for predicting no change"}}, "known_limit": "Against 12 measured cases on GaN and SiC, ten of this method's conduction edges were within about 0.8 eV, as often high as low. MgO's was about 3 eV too low, and that of an oxide of Al and Ti 1.5 eV too high. So a change in the barrier for electrons between insulators was no better than predicting none.", "caveats": ["By our own rule, a cell is partly crystallised if its cations' strongest Bragg peak is over half a perfect crystal's. Glassy ones have 0.15 to 0.4 of it, and some lie between.", "The hybrid's gaps of these glasses can miss those of real films by about 2 eV either way. Silica's is 9.9 eV against a measured 8.9 (Afanas'ev and Stesmans, 2000), and MgO's barriers on GaN are 2.3 eV for holes and 0.1 for electrons, against a measured 1.2 and 2.8 (Supardan and colleagues, 2019)."], "against_photoemission": "This very pair wasn't compared. In the check's SiO₂ on GaN, the barrier for holes is within 0.1 eV of the median of 2 series of measurements (whose values span 1.2 eV). This design may miss by another amount.", "quench_ps": 13.8, "partly_crystallised": false, "strongest_bragg_peak_of_the_cations": 0.203, "barriers_ev": {"electrons": 2.521, "holes": 2.494}, "r2scan_gap_at_one_k_point_ev": 1.429, "largest_force_left_ev_angstrom": 0.087, "structure_from_learned_potential": {"lattice_angstrom": [[9.567, 5.524, 0.0], [-9.567, 5.524, 0.0], [0.0, 0.0, 48.032]], "sites_fractional": [["Ga", 0.0003, 0.4971, 0.5843], ["Ga", 0.1818, 0.8317, 0.5832], ["Ga", 0.999, 0.9932, 0.5836], ["Ga", 0.1584, 0.3333, 0.5847], ["Ga", 0.327, 0.6825, 0.5846], ["Ga", 0.332, 0.1716, 0.5814], ["Ga", 0.4979, 0.5048, 0.5842], ["Ga", 0.6734, 0.8308, 0.586], ["Ga", 0.4808, 0.9813, 0.5846], ["Ga", 0.657, 0.3276, 0.586], ["Ga", 0.8351, 0.6606, 0.5844], ["Ga", 0.825, 0.1578, 0.5857], ["N", 0.158, 0.6599, 0.5681], ["N", 0.3322, 0.0077, 0.5692], ["N", 0.161, 0.167, 0.5712], ["N", 0.3276, 0.5063, 0.5733], ["N", 0.5094, 0.8307, 0.5711], ["N", 0.4985, 0.3387, 0.5697], ["N", 0.6686, 0.6641, 0.5708], ["N", 0.8345, 0.9968, 0.571], ["N", 0.6545, 0.1574, 0.5732], ["N", 0.8291, 0.491, 0.5724], ["N", 0.0071, 0.8295, 0.5714], ["N", 0.9896, 0.3257, 0.5709], ["Ga", 0.1656, 0.6657, 0.5289], ["Ga", 0.3334, 0.0008, 0.5293], ["Ga", 0.1653, 0.1666, 0.5302], ["Ga", 0.3325, 0.5013, 0.5312], ["Ga", 0.5021, 0.833, 0.5305], ["Ga", 0.5008, 0.3346, 0.5298], ["Ga", 0.6669, 0.6667, 0.5305], ["Ga", 0.833, 0.9995, 0.5305], ["Ga", 0.6649, 0.1655, 0.5314], ["Ga", 0.8329, 0.4986, 0.5309], ["Ga", 0.0013, 0.8326, 0.5305], ["Ga", 0.9981, 0.3321, 0.5305], ["N", 0.0, 0.5, 0.5167], ["N", 0.1667, 0.8333, 0.5167], ["N", 0.0, 0.0, 0.5167], ["N", 0.1667, 0.3333, 0.5167], ["N", 0.3333, 0.6667, 0.5167], ["N", 0.3333, 0.1667, 0.5167], ["N", 0.5, 0.5, 0.5167], ["N", 0.6667, 0.8333, 0.5167], ["N", 0.5, 0.0, 0.5167], ["N", 0.6667, 0.3333, 0.5167], ["N", 0.8333, 0.6667, 0.5167], ["N", 0.8333, 0.1667, 0.5167], ["Ga", 0.0, 0.5, 0.476], ["Ga", 0.1667, 0.8333, 0.476], ["Ga", 0.0, 0.0, 0.476], ["Ga", 0.1667, 0.3333, 0.476], ["Ga", 0.3333, 0.6667, 0.476], ["Ga", 0.3333, 0.1667, 0.476], ["Ga", 0.5, 0.5, 0.476], ["Ga", 0.6667, 0.8333, 0.476], ["Ga", 0.5, 0.0, 0.476], ["Ga", 0.6667, 0.3333, 0.476], ["Ga", 0.8333, 0.6667, 0.476], ["Ga", 0.8333, 0.1667, 0.476], ["N", 0.1667, 0.6667, 0.4627], ["N", 0.3333, 1.0, 0.4627], ["N", 0.1667, 0.1667, 0.4627], ["N", 0.3333, 0.5, 0.4627], ["N", 0.5, 0.8333, 0.4627], ["N", 0.5, 0.3333, 0.4627], ["N", 0.6667, 0.6667, 0.4627], ["N", 0.8333, 1.0, 0.4627], ["N", 0.6667, 0.1667, 0.4627], ["N", 0.8333, 0.5, 0.4627], ["N", 0.0, 0.8333, 0.4627], ["N", 1.0, 0.3333, 0.4627], ["Ga", 0.1667, 0.6667, 0.4219], ["Ga", 0.3333, 1.0, 0.4219], ["Ga", 0.1667, 0.1667, 0.4219], ["Ga", 0.3333, 0.5, 0.4219], ["Ga", 0.5, 0.8333, 0.4219], ["Ga", 0.5, 0.3333, 0.4219], ["Ga", 0.6667, 0.6667, 0.4219], ["Ga", 0.8333, 1.0, 0.4219], ["Ga", 0.6667, 0.1667, 0.4219], ["Ga", 0.8333, 0.5, 0.4219], ["Ga", 0.0, 0.8333, 0.4219], ["Ga", 1.0, 0.3333, 0.4219], ["N", 0.0, 0.5, 0.4086], ["N", 0.1667, 0.8333, 0.4086], ["N", 0.0, 0.0, 0.4086], ["N", 0.1667, 0.3333, 0.4086], ["N", 0.3333, 0.6667, 0.4086], ["N", 0.3333, 0.1667, 0.4086], ["N", 0.5, 0.5, 0.4086], ["N", 0.6667, 0.8333, 0.4086], ["N", 0.5, 0.0, 0.4086], ["N", 0.6667, 0.3333, 0.4086], ["N", 0.8333, 0.6667, 0.4086], ["N", 0.8333, 0.1667, 0.4086], ["Ga", 0.0, 0.5, 0.3679], ["Ga", 0.1667, 0.8333, 0.3679], ["Ga", 0.0, 0.0, 0.3679], ["Ga", 0.1667, 0.3333, 0.3679], ["Ga", 0.3333, 0.6667, 0.3679], ["Ga", 0.3333, 0.1667, 0.3679], ["Ga", 0.5, 0.5, 0.3679], ["Ga", 0.6667, 0.8333, 0.3679], ["Ga", 0.5, 0.0, 0.3679], ["Ga", 0.6667, 0.3333, 0.3679], ["Ga", 0.8333, 0.6667, 0.3679], ["Ga", 0.8333, 0.1667, 0.3679], ["N", 0.1667, 0.6667, 0.3545], ["N", 0.3333, 1.0, 0.3545], ["N", 0.1667, 0.1667, 0.3545], ["N", 0.3333, 0.5, 0.3545], ["N", 0.5, 0.8333, 0.3545], ["N", 0.5, 0.3333, 0.3545], ["N", 0.6667, 0.6667, 0.3545], ["N", 0.8333, 1.0, 0.3545], ["N", 0.6667, 0.1667, 0.3545], ["N", 0.8333, 0.5, 0.3545], ["N", 0.0, 0.8333, 0.3545], ["N", 1.0, 0.3333, 0.3545], ["H", 0.3333, 1.0, 0.3333], ["H", 0.1667, 0.1667, 0.3333], ["H", 0.3333, 0.5, 0.3333], ["H", 0.5, 0.8333, 0.3333], ["H", 0.6667, 0.6667, 0.3333], ["H", 0.6667, 0.1667, 0.3333], ["H", 0.8333, 0.5, 0.3333], ["H", 0.0, 0.8333, 0.3333], ["H", 1.0, 0.3333, 0.3333], ["Ga", 0.0065, 0.512, 0.0044], ["Ga", 0.1749, 0.8262, 0.9982], ["Ga", 0.004, 0.9961, 0.0012], ["Ga", 0.169, 0.3288, 0.0033], ["Ga", 0.3251, 0.6502, 0.0019], ["Ga", 0.3355, 0.1652, 0.0007], ["Ga", 0.5059, 0.5062, 0.9967], ["Ga", 0.6678, 0.8338, 0.0057], ["Ga", 0.4961, 0.987, 0.9952], ["Ga", 0.6656, 0.3245, 0.0038], ["Ga", 0.8384, 0.6587, 0.9987], ["Ga", 0.8307, 0.1693, 0.9976], ["N", 0.1734, 0.6674, 0.0166], ["N", 0.3377, 0.9998, 0.0125], ["N", 0.1676, 0.1624, 0.0155], ["N", 0.3377, 0.4932, 0.0143], ["N", 0.4954, 0.8229, 0.0125], ["N", 0.5015, 0.3378, 0.0122], ["N", 0.6723, 0.6681, 0.0126], ["N", 0.8361, 0.0033, 0.0119], ["N", 0.6633, 0.1553, 0.0141], ["N", 0.8338, 0.4952, 0.0153], ["N", 0.0018, 0.829, 0.0129], ["N", 0.0005, 0.3361, 0.0119], ["Ga", 0.1679, 0.668, 0.0558], ["Ga", 0.3343, 0.9997, 0.0531], ["Ga", 0.1673, 0.1656, 0.055], ["Ga", 0.3349, 0.4996, 0.0544], ["Ga", 0.4981, 0.8333, 0.0539], ["Ga", 0.4993, 0.3344, 0.0535], ["Ga", 0.6672, 0.665, 0.0539], ["Ga", 0.8353, 0.0022, 0.0541], ["Ga", 0.6658, 0.1638, 0.0539], ["Ga", 0.8332, 0.5, 0.0551], ["Ga", 0.0006, 0.8322, 0.0534], ["Ga", 0.9992, 0.3331, 0.0539], ["N", 0.0, 0.5, 0.0674], ["N", 0.1667, 0.8333, 0.0674], ["N", 0.0, 0.0, 0.0674], ["N", 0.1667, 0.3333, 0.0674], ["N", 0.3333, 0.6667, 0.0674], ["N", 0.3333, 0.1667, 0.0674], ["N", 0.5, 0.5, 0.0674], ["N", 0.6667, 0.8333, 0.0674], ["N", 0.5, 0.0, 0.0674], ["N", 0.6667, 0.3333, 0.0674], ["N", 0.8333, 0.6667, 0.0674], ["N", 0.8333, 0.1667, 0.0674], ["Ga", 0.0, 0.5, 0.1081], ["Ga", 0.1667, 0.8333, 0.1081], ["Ga", 0.0, 0.0, 0.1081], ["Ga", 0.1667, 0.3333, 0.1081], ["Ga", 0.3333, 0.6667, 0.1081], ["Ga", 0.3333, 0.1667, 0.1081], ["Ga", 0.5, 0.5, 0.1081], ["Ga", 0.6667, 0.8333, 0.1081], ["Ga", 0.5, 0.0, 0.1081], ["Ga", 0.6667, 0.3333, 0.1081], ["Ga", 0.8333, 0.6667, 0.1081], ["Ga", 0.8333, 0.1667, 0.1081], ["N", 0.1667, 0.6667, 0.1215], ["N", 0.3333, 1.0, 0.1215], ["N", 0.1667, 0.1667, 0.1215], ["N", 0.3333, 0.5, 0.1215], ["N", 0.5, 0.8333, 0.1215], ["N", 0.5, 0.3333, 0.1215], ["N", 0.6667, 0.6667, 0.1215], ["N", 0.8333, 1.0, 0.1215], ["N", 0.6667, 0.1667, 0.1215], ["N", 0.8333, 0.5, 0.1215], ["N", 0.0, 0.8333, 0.1215], ["N", 1.0, 0.3333, 0.1215], ["Ga", 0.1667, 0.6667, 0.1622], ["Ga", 0.3333, 1.0, 0.1622], ["Ga", 0.1667, 0.1667, 0.1622], ["Ga", 0.3333, 0.5, 0.1622], ["Ga", 0.5, 0.8333, 0.1622], ["Ga", 0.5, 0.3333, 0.1622], ["Ga", 0.6667, 0.6667, 0.1622], ["Ga", 0.8333, 1.0, 0.1622], ["Ga", 0.6667, 0.1667, 0.1622], ["Ga", 0.8333, 0.5, 0.1622], ["Ga", 0.0, 0.8333, 0.1622], ["Ga", 1.0, 0.3333, 0.1622], ["N", 0.0, 0.5, 0.1755], ["N", 0.1667, 0.8333, 0.1755], ["N", 0.0, 0.0, 0.1755], ["N", 0.1667, 0.3333, 0.1755], ["N", 0.3333, 0.6667, 0.1755], ["N", 0.3333, 0.1667, 0.1755], ["N", 0.5, 0.5, 0.1755], ["N", 0.6667, 0.8333, 0.1755], ["N", 0.5, 0.0, 0.1755], ["N", 0.6667, 0.3333, 0.1755], ["N", 0.8333, 0.6667, 0.1755], ["N", 0.8333, 0.1667, 0.1755], ["Ga", 0.0, 0.5, 0.2163], ["Ga", 0.1667, 0.8333, 0.2163], ["Ga", 0.0, 0.0, 0.2163], ["Ga", 0.1667, 0.3333, 0.2163], ["Ga", 0.3333, 0.6667, 0.2163], ["Ga", 0.3333, 0.1667, 0.2163], ["Ga", 0.5, 0.5, 0.2163], ["Ga", 0.6667, 0.8333, 0.2163], ["Ga", 0.5, 0.0, 0.2163], ["Ga", 0.6667, 0.3333, 0.2163], ["Ga", 0.8333, 0.6667, 0.2163], ["Ga", 0.8333, 0.1667, 0.2163], ["N", 0.1667, 0.6667, 0.2296], ["N", 0.3333, 1.0, 0.2296], ["N", 0.1667, 0.1667, 0.2296], ["N", 0.3333, 0.5, 0.2296], ["N", 0.5, 0.8333, 0.2296], ["N", 0.5, 0.3333, 0.2296], ["N", 0.6667, 0.6667, 0.2296], ["N", 0.8333, 1.0, 0.2296], ["N", 0.6667, 0.1667, 0.2296], ["N", 0.8333, 0.5, 0.2296], ["N", 0.0, 0.8333, 0.2296], ["N", 1.0, 0.3333, 0.2296], ["H", 0.3333, 1.0, 0.2508], ["H", 0.1667, 0.1667, 0.2508], ["H", 0.3333, 0.5, 0.2508], ["H", 0.5, 0.8333, 0.2508], ["H", 0.6667, 0.6667, 0.2508], ["H", 0.6667, 0.1667, 0.2508], ["H", 0.8333, 0.5, 0.2508], ["H", 0.0, 0.8333, 0.2508], ["H", 1.0, 0.3333, 0.2508], ["O", 0.9409, 0.7287, 0.9248], ["Si", 0.8402, 0.1561, 0.6546], ["O", 0.4147, 0.8536, 0.8353], ["O", 0.4893, 0.5581, 0.9605], ["O", 0.6282, 0.2494, 0.8093], ["Si", 0.7488, 0.8728, 0.8358], ["O", 0.6866, 0.9351, 0.8131], ["Si", 0.7164, 0.0958, 0.9401], ["O", 0.4378, 0.3271, 0.6651], ["O", 0.0314, 0.012, 0.9636], ["Si", 0.6543, 0.5189, 0.7307], ["O", 0.4027, 0.5293, 0.8526], ["O", 0.6818, 0.3018, 0.9668], ["O", 0.2803, 0.8221, 0.7827], ["Si", 0.6214, 0.0608, 0.7443], ["Si", 0.1161, 0.0066, 0.7228], ["Si", 0.3122, 0.5298, 0.878], ["O", 0.1641, 0.2918, 0.9655], ["O", 0.6633, 0.7003, 0.8344], ["Si", 0.1655, 0.841, 0.7645], ["O", 0.9494, 0.1514, 0.8855], ["O", 0.0579, 0.6851, 0.7537], ["O", 0.9323, 0.3909, 0.7763], ["Si", 0.626, 0.2743, 0.9005], ["O", 0.3665, 0.0482, 0.8106], ["O", 0.7945, 0.1199, 0.6225], ["La", 0.0716, 0.352, 0.9302], ["Si", 0.9241, 0.3333, 0.7451], ["Si", 0.3021, 0.7243, 0.9477], ["O", 0.9858, 0.9574, 0.6226], ["Si", 0.0835, 0.423, 0.6411], ["O", 0.3235, 0.8478, 0.969], ["O", 0.9412, 0.1039, 0.6674], ["O", 0.8476, 0.5255, 0.8322], ["La", 0.4449, 0.167, 0.6965], ["O", 0.1226, 0.3162, 0.623], ["O", 0.5443, 0.5142, 0.7537], ["O", 0.2144, 0.4964, 0.6624], ["O", 0.1813, 0.8008, 0.8369], ["O", 0.8474, 0.6796, 0.6222], ["O", 0.6084, 0.3739, 0.7171], ["O", 0.6153, 0.3271, 0.6235], ["O", 0.8552, 0.8098, 0.6679], ["O", 0.484, 0.4813, 0.6229], ["O", 0.4236, 0.2593, 0.7799], ["O", 0.1375, 0.1341, 0.7435], ["Si", 0.0143, 0.6517, 0.94], ["Si", 0.827, 0.9903, 0.8923], ["La", 0.8655, 0.698, 0.7969], ["O", 0.9084, 0.9135, 0.8294], ["O", 0.9417, 0.6716, 0.7023], ["O", 0.3001, 0.3748, 0.7121], ["Si", 0.4933, 0.1676, 0.7908], ["O", 0.3377, 0.1963, 0.6197], ["La", 0.086, 0.1037, 0.8014], ["O", 0.7807, 0.8192, 0.7773], ["O", 0.2386, 0.5792, 0.966], ["O", 0.908, 0.4812, 0.9383], ["O", 0.6985, 0.6539, 0.7096], ["O", 0.5216, 0.0993, 0.7634], ["O", 0.8649, 0.1973, 0.9575], ["O", 0.0325, 0.6809, 0.9732], ["Si", 0.7478, 0.4909, 0.8587], ["Si", 0.1942, 0.3044, 0.7368], ["O", 0.6628, 0.69, 0.9182], ["O", 0.4668, 0.1914, 0.8922], ["Si", 0.294, 0.7959, 0.8606], ["O", 0.7518, 0.9956, 0.9205], ["O", 0.5369, 0.0019, 0.7159], ["O", 0.384, 0.5305, 0.9077], ["O", 0.8956, 0.8908, 0.8969], ["La", 0.4305, 0.5656, 0.6738], ["O", 0.9341, 0.3284, 0.6571], ["Si", 0.7427, 0.4396, 0.9484], ["O", 0.0525, 0.3101, 0.7379], ["Si", 0.532, 0.5422, 0.8354], ["O", 0.169, 0.1597, 0.8557], ["O", 0.3041, 0.8911, 0.8859], ["O", 0.1651, 0.6837, 0.9271], ["Si", 0.479, 0.3353, 0.6323], ["O", 0.0839, 0.8882, 0.7864], ["O", 0.212, 0.947, 0.7384], ["La", 0.8468, 0.2999, 0.8163], ["O", 0.0222, 0.2536, 0.8333], ["O", 0.7504, 0.5684, 0.9655], ["O", 0.4353, 0.9996, 0.6696], ["O", 0.9506, 0.8914, 0.7201], ["O", 0.0728, 0.529, 0.6197], ["Si", 0.5439, 0.9568, 0.6818], ["O", 0.6089, 0.0069, 0.9642], ["Si", 0.4306, 0.4083, 0.7754], ["Si", 0.3134, 0.8825, 0.8142], ["O", 0.6398, 0.9426, 0.7601], ["O", 0.7031, 0.8148, 0.6239], ["O", 0.6532, 0.4072, 0.9203], ["O", 0.7, 0.0847, 0.6738], ["O", 0.4498, 0.7482, 0.9345], ["O", 0.5123, 0.7989, 0.6809], ["O", 0.3295, 0.8337, 0.6072], ["O", 0.1625, 0.3827, 0.8801], ["Si", 0.8426, 0.8139, 0.6337], ["O", 0.8015, 0.6248, 0.8798], ["O", 0.3112, 0.1584, 0.9626], ["O", 0.7353, 0.3526, 0.8742], ["O", 0.9382, 0.4529, 0.7235], ["O", 0.2707, 0.3658, 0.7682], ["O", 0.5884, 0.4499, 0.8503], ["Si", 0.9389, 0.5926, 0.7307], ["O", 0.4762, 0.4898, 0.8047], ["O", 0.8008, 0.5693, 0.7492], ["O", 0.1939, 0.0659, 0.6942], ["O", 0.7232, 0.9245, 0.866], ["O", 0.8966, 0.0993, 0.7838], ["O", 0.1596, 0.1798, 0.9202], ["La", 0.2414, 0.0568, 0.8896], ["Si", 0.1688, 0.152, 0.9528], ["Si", 0.7544, 0.9481, 0.7814], ["O", 0.7727, 0.1962, 0.7399], ["Si", 0.504, 0.632, 0.9311], ["O", 0.6848, 0.1849, 0.9171], ["Si", 0.078, 0.2324, 0.8622], ["Si", 0.8599, 0.7603, 0.6986], ["O", 0.2704, 0.6478, 0.8729], ["Si", 0.8159, 0.7251, 0.9055], ["La", 0.1439, 0.1479, 0.6526]]}, "structure_after_r2scan": {"lattice_angstrom": [[9.567, 5.524, 0.0], [-9.567, 5.524, 0.0], [0.0, 0.0, 48.032]], "sites_fractional": [["Ga", 0.0019, 0.5, 0.5834], ["Ga", 0.1822, 0.8334, 0.5831], ["Ga", 0.9988, 0.9947, 0.5832], ["Ga", 0.1599, 0.3363, 0.5843], ["Ga", 0.3278, 0.6843, 0.5842], ["Ga", 0.3339, 0.1743, 0.5811], ["Ga", 0.4989, 0.5071, 0.5836], ["Ga", 0.6728, 0.8329, 0.5853], ["Ga", 0.4819, 0.9835, 0.5846], ["Ga", 0.6589, 0.3309, 0.5857], ["Ga", 0.8353, 0.6635, 0.5846], ["Ga", 0.8267, 0.1611, 0.5853], ["N", 0.1598, 0.6631, 0.5676], ["N", 0.3329, 0.0094, 0.5691], ["N", 0.1618, 0.1689, 0.5713], ["N", 0.3287, 0.5082, 0.5728], ["N", 0.5093, 0.8328, 0.5706], ["N", 0.5, 0.3411, 0.5694], ["N", 0.6696, 0.6666, 0.5706], ["N", 0.8349, 0.9993, 0.5707], ["N", 0.6555, 0.1598, 0.5732], ["N", 0.8305, 0.4946, 0.5722], ["N", 0.0075, 0.8312, 0.5714], ["N", 0.9913, 0.3283, 0.5705], ["Ga", 0.1659, 0.6662, 0.5287], ["Ga", 0.3334, 0.0009, 0.5293], ["Ga", 0.1653, 0.1668, 0.5303], ["Ga", 0.3326, 0.5017, 0.5311], ["Ga", 0.502, 0.8333, 0.5302], ["Ga", 0.501, 0.335, 0.5297], ["Ga", 0.6671, 0.6669, 0.5304], ["Ga", 0.833, 0.9999, 0.5304], ["Ga", 0.6647, 0.1656, 0.5315], ["Ga", 0.8329, 0.4992, 0.531], ["Ga", 0.0015, 0.8326, 0.5306], ["Ga", 0.9984, 0.3324, 0.5303], ["N", 0.0, 0.5, 0.5167], ["N", 0.1667, 0.8333, 0.5167], ["N", 0.0, 0.0, 0.5167], ["N", 0.1667, 0.3333, 0.5167], ["N", 0.3333, 0.6667, 0.5167], ["N", 0.3333, 0.1667, 0.5167], ["N", 0.5, 0.5, 0.5167], ["N", 0.6667, 0.8333, 0.5167], ["N", 0.5, 0.0, 0.5167], ["N", 0.6667, 0.3333, 0.5167], ["N", 0.8333, 0.6667, 0.5167], ["N", 0.8333, 0.1667, 0.5167], ["Ga", 0.0, 0.5, 0.476], ["Ga", 0.1667, 0.8333, 0.476], ["Ga", 0.0, 0.0, 0.476], ["Ga", 0.1667, 0.3333, 0.476], ["Ga", 0.3333, 0.6667, 0.476], ["Ga", 0.3333, 0.1667, 0.476], ["Ga", 0.5, 0.5, 0.476], ["Ga", 0.6667, 0.8333, 0.476], ["Ga", 0.5, 0.0, 0.476], ["Ga", 0.6667, 0.3333, 0.476], ["Ga", 0.8333, 0.6667, 0.476], ["Ga", 0.8333, 0.1667, 0.476], ["N", 0.1667, 0.6667, 0.4627], ["N", 0.3333, 1.0, 0.4627], ["N", 0.1667, 0.1667, 0.4627], ["N", 0.3333, 0.5, 0.4627], ["N", 0.5, 0.8333, 0.4627], ["N", 0.5, 0.3333, 0.4627], ["N", 0.6667, 0.6667, 0.4627], ["N", 0.8333, 1.0, 0.4627], ["N", 0.6667, 0.1667, 0.4627], ["N", 0.8333, 0.5, 0.4627], ["N", 0.0, 0.8333, 0.4627], ["N", 1.0, 0.3333, 0.4627], ["Ga", 0.1667, 0.6667, 0.4219], ["Ga", 0.3333, 1.0, 0.4219], ["Ga", 0.1667, 0.1667, 0.4219], ["Ga", 0.3333, 0.5, 0.4219], ["Ga", 0.5, 0.8333, 0.4219], ["Ga", 0.5, 0.3333, 0.4219], ["Ga", 0.6667, 0.6667, 0.4219], ["Ga", 0.8333, 1.0, 0.4219], ["Ga", 0.6667, 0.1667, 0.4219], ["Ga", 0.8333, 0.5, 0.4219], ["Ga", 0.0, 0.8333, 0.4219], ["Ga", 1.0, 0.3333, 0.4219], ["N", 0.0, 0.5, 0.4086], ["N", 0.1667, 0.8333, 0.4086], ["N", 0.0, 0.0, 0.4086], ["N", 0.1667, 0.3333, 0.4086], ["N", 0.3333, 0.6667, 0.4086], ["N", 0.3333, 0.1667, 0.4086], ["N", 0.5, 0.5, 0.4086], ["N", 0.6667, 0.8333, 0.4086], ["N", 0.5, 0.0, 0.4086], ["N", 0.6667, 0.3333, 0.4086], ["N", 0.8333, 0.6667, 0.4086], ["N", 0.8333, 0.1667, 0.4086], ["Ga", 0.0, 0.5, 0.3679], ["Ga", 0.1667, 0.8333, 0.3679], ["Ga", 0.0, 0.0, 0.3679], ["Ga", 0.1667, 0.3333, 0.3679], ["Ga", 0.3333, 0.6667, 0.3679], ["Ga", 0.3333, 0.1667, 0.3679], ["Ga", 0.5, 0.5, 0.3679], ["Ga", 0.6667, 0.8333, 0.3679], ["Ga", 0.5, 0.0, 0.3679], ["Ga", 0.6667, 0.3333, 0.3679], ["Ga", 0.8333, 0.6667, 0.3679], ["Ga", 0.8333, 0.1667, 0.3679], ["N", 0.1667, 0.6667, 0.3545], ["N", 0.3333, 1.0, 0.3545], ["N", 0.1667, 0.1667, 0.3545], ["N", 0.3333, 0.5, 0.3545], ["N", 0.5, 0.8333, 0.3545], ["N", 0.5, 0.3333, 0.3545], ["N", 0.6667, 0.6667, 0.3545], ["N", 0.8333, 1.0, 0.3545], ["N", 0.6667, 0.1667, 0.3545], ["N", 0.8333, 0.5, 0.3545], ["N", 0.0, 0.8333, 0.3545], ["N", 1.0, 0.3333, 0.3545], ["H", 0.3333, 1.0, 0.3333], ["H", 0.1667, 0.1667, 0.3333], ["H", 0.3333, 0.5, 0.3333], ["H", 0.5, 0.8333, 0.3333], ["H", 0.6667, 0.6667, 0.3333], ["H", 0.6667, 0.1667, 0.3333], ["H", 0.8333, 0.5, 0.3333], ["H", 0.0, 0.8333, 0.3333], ["H", 1.0, 0.3333, 0.3333], ["Ga", 0.0035, 0.5042, 0.0067], ["Ga", 0.1759, 0.8341, 0.9977], ["Ga", 0.0042, 0.9994, 0.0006], ["Ga", 0.1709, 0.3306, 0.0033], ["Ga", 0.3254, 0.6551, 0.0009], ["Ga", 0.3359, 0.1673, 0.0003], ["Ga", 0.5061, 0.5101, 0.9972], ["Ga", 0.6679, 0.8344, 0.0056], ["Ga", 0.4973, 0.991, 0.994], ["Ga", 0.666, 0.3284, 0.0026], ["Ga", 0.8422, 0.6679, 0.9991], ["Ga", 0.8309, 0.1707, 0.9971], ["N", 0.1697, 0.6686, 0.0152], ["N", 0.3393, 0.0032, 0.0125], ["N", 0.1687, 0.1646, 0.0154], ["N", 0.3374, 0.4979, 0.014], ["N", 0.4967, 0.827, 0.0121], ["N", 0.502, 0.3405, 0.0119], ["N", 0.6726, 0.6697, 0.0132], ["N", 0.8355, 0.0052, 0.0117], ["N", 0.6651, 0.1607, 0.0135], ["N", 0.8354, 0.4996, 0.0147], ["N", 0.0024, 0.8347, 0.0138], ["N", 0.0012, 0.3335, 0.0127], ["Ga", 0.1682, 0.6691, 0.0552], ["Ga", 0.3345, 0.0003, 0.053], ["Ga", 0.1673, 0.1655, 0.0549], ["Ga", 0.3349, 0.5003, 0.0543], ["Ga", 0.4982, 0.8339, 0.0537], ["Ga", 0.4992, 0.3345, 0.0534], ["Ga", 0.6672, 0.6654, 0.0542], ["Ga", 0.8353, 0.0025, 0.0539], ["Ga", 0.6658, 0.1644, 0.0534], ["Ga", 0.8325, 0.5004, 0.0551], ["Ga", 0.0005, 0.8333, 0.0537], ["Ga", 0.9993, 0.3317, 0.0545], ["N", 0.0, 0.5, 0.0674], ["N", 0.1667, 0.8333, 0.0674], ["N", 0.0, 0.0, 0.0674], ["N", 0.1667, 0.3333, 0.0674], ["N", 0.3333, 0.6667, 0.0674], ["N", 0.3333, 0.1667, 0.0674], ["N", 0.5, 0.5, 0.0674], ["N", 0.6667, 0.8333, 0.0674], ["N", 0.5, 0.0, 0.0674], ["N", 0.6667, 0.3333, 0.0674], ["N", 0.8333, 0.6667, 0.0674], ["N", 0.8333, 0.1667, 0.0674], ["Ga", 0.0, 0.5, 0.1081], ["Ga", 0.1667, 0.8333, 0.1081], ["Ga", 0.0, 0.0, 0.1081], ["Ga", 0.1667, 0.3333, 0.1081], ["Ga", 0.3333, 0.6667, 0.1081], ["Ga", 0.3333, 0.1667, 0.1081], ["Ga", 0.5, 0.5, 0.1081], ["Ga", 0.6667, 0.8333, 0.1081], ["Ga", 0.5, 0.0, 0.1081], ["Ga", 0.6667, 0.3333, 0.1081], ["Ga", 0.8333, 0.6667, 0.1081], ["Ga", 0.8333, 0.1667, 0.1081], ["N", 0.1667, 0.6667, 0.1215], ["N", 0.3333, 1.0, 0.1215], ["N", 0.1667, 0.1667, 0.1215], ["N", 0.3333, 0.5, 0.1215], ["N", 0.5, 0.8333, 0.1215], ["N", 0.5, 0.3333, 0.1215], ["N", 0.6667, 0.6667, 0.1215], ["N", 0.8333, 1.0, 0.1215], ["N", 0.6667, 0.1667, 0.1215], ["N", 0.8333, 0.5, 0.1215], ["N", 0.0, 0.8333, 0.1215], ["N", 1.0, 0.3333, 0.1215], ["Ga", 0.1667, 0.6667, 0.1622], ["Ga", 0.3333, 1.0, 0.1622], ["Ga", 0.1667, 0.1667, 0.1622], ["Ga", 0.3333, 0.5, 0.1622], ["Ga", 0.5, 0.8333, 0.1622], ["Ga", 0.5, 0.3333, 0.1622], ["Ga", 0.6667, 0.6667, 0.1622], ["Ga", 0.8333, 1.0, 0.1622], ["Ga", 0.6667, 0.1667, 0.1622], ["Ga", 0.8333, 0.5, 0.1622], ["Ga", 0.0, 0.8333, 0.1622], ["Ga", 1.0, 0.3333, 0.1622], ["N", 0.0, 0.5, 0.1755], ["N", 0.1667, 0.8333, 0.1755], ["N", 0.0, 0.0, 0.1755], ["N", 0.1667, 0.3333, 0.1755], ["N", 0.3333, 0.6667, 0.1755], ["N", 0.3333, 0.1667, 0.1755], ["N", 0.5, 0.5, 0.1755], ["N", 0.6667, 0.8333, 0.1755], ["N", 0.5, 0.0, 0.1755], ["N", 0.6667, 0.3333, 0.1755], ["N", 0.8333, 0.6667, 0.1755], ["N", 0.8333, 0.1667, 0.1755], ["Ga", 0.0, 0.5, 0.2163], ["Ga", 0.1667, 0.8333, 0.2163], ["Ga", 0.0, 0.0, 0.2163], ["Ga", 0.1667, 0.3333, 0.2163], ["Ga", 0.3333, 0.6667, 0.2163], ["Ga", 0.3333, 0.1667, 0.2163], ["Ga", 0.5, 0.5, 0.2163], ["Ga", 0.6667, 0.8333, 0.2163], ["Ga", 0.5, 0.0, 0.2163], ["Ga", 0.6667, 0.3333, 0.2163], ["Ga", 0.8333, 0.6667, 0.2163], ["Ga", 0.8333, 0.1667, 0.2163], ["N", 0.1667, 0.6667, 0.2296], ["N", 0.3333, 1.0, 0.2296], ["N", 0.1667, 0.1667, 0.2296], ["N", 0.3333, 0.5, 0.2296], ["N", 0.5, 0.8333, 0.2296], ["N", 0.5, 0.3333, 0.2296], ["N", 0.6667, 0.6667, 0.2296], ["N", 0.8333, 1.0, 0.2296], ["N", 0.6667, 0.1667, 0.2296], ["N", 0.8333, 0.5, 0.2296], ["N", 0.0, 0.8333, 0.2296], ["N", 1.0, 0.3333, 0.2296], ["H", 0.3333, 1.0, 0.2508], ["H", 0.1667, 0.1667, 0.2508], ["H", 0.3333, 0.5, 0.2508], ["H", 0.5, 0.8333, 0.2508], ["H", 0.6667, 0.6667, 0.2508], ["H", 0.6667, 0.1667, 0.2508], ["H", 0.8333, 0.5, 0.2508], ["H", 0.0, 0.8333, 0.2508], ["H", 1.0, 0.3333, 0.2508], ["O", 0.9419, 0.7219, 0.9185], ["Si", 0.8499, 0.1693, 0.6544], ["O", 0.4288, 0.8738, 0.834], ["O", 0.4972, 0.5695, 0.9612], ["O", 0.65, 0.2823, 0.8041], ["Si", 0.7555, 0.8972, 0.8355], ["O", 0.7017, 0.9716, 0.814], ["Si", 0.7261, 0.1184, 0.9393], ["O", 0.4412, 0.3357, 0.6648], ["O", 0.027, 0.0228, 0.963], ["Si", 0.6515, 0.5452, 0.7332], ["O", 0.4352, 0.5537, 0.8592], ["O", 0.6854, 0.3203, 0.9653], ["O", 0.2883, 0.8502, 0.7824], ["Si", 0.627, 0.0949, 0.7445], ["Si", 0.1185, 0.0289, 0.7223], ["Si", 0.321, 0.5494, 0.8795], ["O", 0.173, 0.3015, 0.9653], ["O", 0.6637, 0.7258, 0.8304], ["Si", 0.1709, 0.8692, 0.7653], ["O", 0.9582, 0.165, 0.8855], ["O", 0.0535, 0.7133, 0.756], ["O", 0.9651, 0.4232, 0.7753], ["Si", 0.6518, 0.3069, 0.8991], ["O", 0.3895, 0.0772, 0.8105], ["O", 0.804, 0.1341, 0.6223], ["La", 0.0873, 0.3745, 0.9311], ["Si", 0.9365, 0.3618, 0.7442], ["Si", 0.3131, 0.7381, 0.9469], ["O", 0.9838, 0.9607, 0.6222], ["Si", 0.0922, 0.4347, 0.6406], ["O", 0.3354, 0.857, 0.969], ["O", 0.9493, 0.1139, 0.6665], ["O", 0.8688, 0.5579, 0.8299], ["La", 0.4492, 0.1868, 0.6984], ["O", 0.1295, 0.3256, 0.6227], ["O", 0.5477, 0.5443, 0.7576], ["O", 0.2264, 0.5159, 0.6607], ["O", 0.2003, 0.833, 0.8375], ["O", 0.8431, 0.6848, 0.6224], ["O", 0.6015, 0.4024, 0.7185], ["O", 0.6204, 0.3376, 0.623], ["O", 0.8451, 0.8165, 0.668], ["O", 0.4863, 0.4878, 0.6223], ["O", 0.4248, 0.2904, 0.7829], ["O", 0.1441, 0.1587, 0.7426], ["Si", 0.0307, 0.6769, 0.9383], ["Si", 0.8337, 0.005, 0.8927], ["La", 0.8724, 0.732, 0.7965], ["O", 0.9145, 0.937, 0.829], ["O", 0.9388, 0.696, 0.7042], ["O", 0.3114, 0.4019, 0.7122], ["Si", 0.5034, 0.2003, 0.7895], ["O", 0.3437, 0.2038, 0.6191], ["La", 0.0955, 0.1353, 0.8008], ["O", 0.7922, 0.8584, 0.7759], ["O", 0.2446, 0.5891, 0.9643], ["O", 0.9314, 0.5041, 0.9425], ["O", 0.697, 0.6809, 0.7123], ["O", 0.5174, 0.1352, 0.7598], ["O", 0.8727, 0.2139, 0.9576], ["O", 0.0539, 0.7432, 0.9684], ["Si", 0.7572, 0.5155, 0.8545], ["Si", 0.1981, 0.3275, 0.7355], ["O", 0.6618, 0.6952, 0.9173], ["O", 0.4912, 0.2278, 0.8919], ["Si", 0.313, 0.821, 0.8601], ["O", 0.7561, 0.0132, 0.9202], ["O", 0.5505, 0.0278, 0.7159], ["O", 0.3733, 0.5406, 0.911], ["O", 0.8968, 0.9018, 0.8978], ["La", 0.4385, 0.5853, 0.6737], ["O", 0.9454, 0.3411, 0.6572], ["Si", 0.7627, 0.4638, 0.9487], ["O", 0.0542, 0.3292, 0.7331], ["Si", 0.5362, 0.567, 0.8343], ["O", 0.1817, 0.1827, 0.8556], ["O", 0.332, 0.919, 0.8855], ["O", 0.1798, 0.7009, 0.9254], ["Si", 0.4834, 0.3434, 0.6323], ["O", 0.0972, 0.9237, 0.7873], ["O", 0.2113, 0.9662, 0.7379], ["La", 0.8664, 0.3312, 0.8143], ["O", 0.0308, 0.2735, 0.8338], ["O", 0.7667, 0.5927, 0.9648], ["O", 0.4476, 0.0274, 0.6698], ["O", 0.9518, 0.921, 0.7192], ["O", 0.077, 0.5352, 0.6185], ["Si", 0.5532, 0.9799, 0.6819], ["O", 0.6111, 0.031, 0.9621], ["Si", 0.4238, 0.4354, 0.7773], ["Si", 0.3292, 0.9104, 0.814], ["O", 0.6429, 0.9818, 0.7627], ["O", 0.7009, 0.8217, 0.6232], ["O", 0.6896, 0.4426, 0.9188], ["O", 0.7105, 0.1015, 0.6736], ["O", 0.4636, 0.7653, 0.9349], ["O", 0.5169, 0.8202, 0.6806], ["O", 0.3306, 0.8352, 0.607], ["O", 0.1698, 0.4025, 0.8799], ["Si", 0.8391, 0.8197, 0.6337], ["O", 0.7886, 0.646, 0.875], ["O", 0.308, 0.1562, 0.9624], ["O", 0.7486, 0.3811, 0.8711], ["O", 0.9463, 0.4841, 0.7239], ["O", 0.2655, 0.387, 0.7675], ["O", 0.6043, 0.4711, 0.841], ["Si", 0.9385, 0.618, 0.7324], ["O", 0.4411, 0.5124, 0.8069], ["O", 0.7986, 0.5892, 0.7508], ["O", 0.1986, 0.0843, 0.6938], ["O", 0.7284, 0.9386, 0.8665], ["O", 0.9066, 0.1357, 0.7833], ["O", 0.1679, 0.1887, 0.9197], ["La", 0.2666, 0.0848, 0.8886], ["Si", 0.1694, 0.1576, 0.9523], ["Si", 0.7638, 0.9847, 0.7819], ["O", 0.7785, 0.2316, 0.7409], ["Si", 0.5086, 0.6428, 0.932], ["O", 0.7109, 0.2156, 0.9151], ["Si", 0.0863, 0.25, 0.8627], ["Si", 0.8564, 0.7832, 0.6997], ["O", 0.2841, 0.6683, 0.8713], ["Si", 0.8145, 0.733, 0.9035], ["La", 0.1488, 0.1529, 0.6509]]}, "definitions": "The barrier for holes is the channel's valence edge less the insulator's, and that for electrons is the insulator's conduction edge less the channel's. By our own rule, the glass's valence edge passes over one filled level for every 20 anions, which in oxides usually puts it 0.2 to 0.7 eV under the highest, and with nitrogen can put it further. Its conduction edge passes over up to as many empty levels that are spread over fewer than ten atoms.", "run_times": ["r²SCAN and HSE06 on the channel's crystal (4 atoms): 11 s on 16 vCPUs (Intel Xeon).", "melt, quench and vibrations of the glass with PET-MAD, 6 runs (116 atoms): 2,178 to 2,872 s each on 4 vCPUs (AMD EPYC).", "r²SCAN relaxation of the glass in the DFT code, 6 runs (116 atoms): 149 to 492 s each on 16 vCPUs (AMD EPYC).", "levels of the glass in the DFT code, once with HSE06 and twice with dielectric-dependent PBE0, 6 runs (116 atoms): 288 to 485 s each on 16 vCPUs (AMD EPYC, Intel Xeon).", "melt and quench of the insulator on the channel with PET-MAD, 10 runs (293 atoms): 665 to 2,904 s each on 16 vCPUs (AMD EPYC, Intel Xeon).", "r²SCAN relaxation of the stack in the DFT code, 10 runs (383 atoms): 423 to 1,124 s each on 16 vCPUs (Intel Xeon)."]}